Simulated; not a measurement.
{"formula": "TbCd2", "space_group": "P6/mmm", "property": "orbital make-up of the electronic states", "method": {"name": "r²SCAN, with Löwdin's projections of the states", "program": "our DFT code", "known_error": "In our tests on 61 crystals, our DFT code and VASP agreed within 0.05 eV on a centre and 1 point on a share nine times in ten, but another choice of orbitals often changes a share by 10 to 60% of itself, and typically moves a centre by 0.1 eV, or by 0.3 for an early metal's d and 0.7 for a metal's p."}, "notes": ["Our DFT code projects the states on free atoms' orbitals, made orthogonal by Löwdin's method, and our own script averages over energy, so counts and shares are approximate.", "A shell's centre is the mean energy of the middle 80% of its filled states, over all its element's atoms, and its marks are the means around their 10% and 90% points. Its count includes its share of the bonds, so a formally empty shell has one too.", "In our tests against measurement (in arXiv:1505.05245 and arXiv:2007.11150), r²SCAN put the d states of Zn and Cd 1.6 to 3.2 eV too high.", "Energies are from the Fermi level, and states are counted down to −17 eV. A shell may have gaps between its marks, so its centre is a mean and needn't be a level. Weight in a distant band can pull a mark far out, and the centre too.", "Densities of states are of both spins, and are converged to about 5%, except beside narrow peaks and in dips. Those at the Fermi level are averaged over about 0.1 eV, so beside a steep edge they take in its tail.", "The rest of the states lies in shells that aren't named, such as most elements' outer s, or in no orbital, as between the atoms. Most metals' empty p shells aren't projected on, so their neighbours' counts and shares take in part of that weight.", "The d shell of Tb is wide enough to take in part of the neighbours' states, so its weight in the filled states and at the Fermi level can be too high.", "The remaining notes are on the crystal's structure and ground state.", "Tb is calculated as trivalent, with its 4f electrons held in the core, so their moment and levels are left out. Its PAW file is pslibrary's, regenerated with an added f projector that was set by agreement with VASP."], "caution": "The crystal's structure or ground state is in some doubt; see the notes after the results.", "structure": {"cell": {"a": 4.907, "c": 3.49}, "sites": [["Tb", "1a", 0, 0, 0], ["Cd", "2d", "1/3", "2/3", 0.5]], "relaxed_in": "r²SCAN", "starting_structure": "a measured one from the Crystallography Open Database"}, "values": {"filled_shells": {"Tb 5d": {"electrons_per_atom": 2.6, "centre_eV": -1.72, "lower_mark_eV": -5.2, "upper_mark_eV": -0.2}, "Cd 4d": {"electrons_per_atom": 9.9, "centre_eV": -9.03, "lower_mark_eV": -9.5, "upper_mark_eV": -8.5}}, "states_at_the_fermi_level_per_eV_per_atom": 0.62, "mean_states_per_eV_per_atom_in_ranges_from_the_fermi_level": {"−1.5 to 0 eV": 0.61, "−0.3 to 0 eV": 0.6, "0 to 0.3 eV": 0.71, "0 to 1.5 eV": 0.51}, "shares_at_the_fermi_level_percent": {"Tb 5d": 67, "Cd 4d": 2, "the rest": 31}, "states_at_the_fermi_level_per_eV_per_atom_of_its_element": {"Tb 5d": 1.25, "Cd 4d": 0.014}}, "ground_state": {"method": "r²SCAN", "program": "our DFT code", "energy_above_hull_meV_per_atom": 0, "magnetic_order_without_4f_moments": "ferromagnetic", "kind_of_order_is_decided_in_this_method": false}, "notes_on_the_results": {"notes": ["Within 1.5 eV of the Fermi level the density of states, per eV and atom and averaged over about 0.1 eV, is highest (0.74) at −1.10 eV. It stays above half of that from −1.48 to +1.08 eV. Within 1.5 eV of the Fermi level it is lowest (0.26) at +1.45 eV.", "The remaining notes are on the crystal's structure and ground state.", "The magnetic order is undecided, since the lowest states are too close to rank with confidence. DFT often gives a metal weak moments, outside its 4f shells, that the real one lacks, so this one's may not be real."]}, "run_times": {"this_property": ["Our DFT code, r²SCAN single point with density of states, 2 runs (3 atoms, 4,864-point k-mesh for the density of states, spin-polarised): 35 s (810 k-points) and 57 s (2,535 k-points) on 4 vCPUs (AMD EPYC)."]}}